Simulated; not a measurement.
{"formula": "Cs3SrGe2Cl9", "space_group": "P-3m1", "property": "electric field gradients and quadrupole couplings", "method": {"name": "r²SCAN+rVV10", "program": "dft", "known_error": "In our tests on 74 crystals, 83 quadrupole couplings of various elements lay typically 10% from the measured ones, and within 25% four times in five, though small ones can be far off."}, "notes": ["The gradients are for atoms at rest. Vzz is the tensor's principal value of largest size. A coupling is the size of eQVzz/h, for the isotope's tabulated quadrupole moment Q (Stone, IAEA, INDC(NDS)-0833, 2021). A site's number counts its element's sites in the structure's order.", "The remaining notes are on the crystal's structure and ground state.", "The gap of a halide in r²SCAN+rVV10 is typically 25 to 35% too narrow, by our tests."], "values": {"sites": {"Cs1": {"Vzz_1e21_V_per_m2": 1.03, "asymmetry": 0.0, "isotope": "133Cs", "quadrupole_coupling_size_MHz": 0.085, "highest_NQR_line_MHz": 0.018}, "Cs2": {"Vzz_1e21_V_per_m2": -0.37, "asymmetry": 0.0, "isotope": "133Cs", "quadrupole_coupling_size_MHz": 0.031, "highest_NQR_line_MHz": 0.007}, "Sr": {"Vzz_1e21_V_per_m2": -0.26, "asymmetry": 0.0, "isotope": "87Sr", "quadrupole_coupling_size_MHz": 1.93, "highest_NQR_line_MHz": 0.322}, "Ge": {"Vzz_1e21_V_per_m2": 0.083, "asymmetry": 0.0, "isotope": "73Ge", "quadrupole_coupling_size_MHz": 0.392, "highest_NQR_line_MHz": 0.065}, "Cl1": {"Vzz_1e21_V_per_m2": 11.9, "asymmetry": 0.01, "Vzz_axis": "towards a neighbouring Ge", "isotope": "35Cl", "quadrupole_coupling_size_MHz": 23.5, "highest_NQR_line_MHz": 11.8}, "Cl2": {"Vzz_1e21_V_per_m2": 7.17, "asymmetry": 0.01, "Vzz_axis": "along its bonds to Ge and Sr", "isotope": "35Cl", "quadrupole_coupling_size_MHz": 14.2, "highest_NQR_line_MHz": 7.08}}}, "structure": {"cell": {"a": 7.594, "c": 9.314}, "sites": [["Cs", "1a", 0, 0, 0], ["Cs", "2d", "1/3", "2/3", 0.3257], ["Sr", "1b", 0, 0, 0.5], ["Ge", "2d", "1/3", "2/3", 0.8425], ["Cl", "3e", 0.5, 0, 0], ["Cl", "6i", 0.1737, 0.8263, 0.6754]], "relaxed_in": "r²SCAN+rVV10", "starting_structure": "a calculated one from the Alexandria database"}, "ground_state": {"method": "r²SCAN+rVV10", "program": "dft", "energy_above_hull_meV_per_atom": 39, "magnetic_order": "none"}, "notes_on_the_results": {"notes": ["By Löwdin's projections, Cl1's p orbital along the axis of Vzz holds 1.64 electrons, and the two across it 1.88 each on average; Cl2's p orbital along the axis of Vzz holds 1.71 electrons, and the two across it 1.86 each on average. These counts move charge from anions to cations, so they compare only between sites with like neighbours, and to about 0.03 electron. In our tests such counts followed large changes of a gradient, but not always those of about 10%."]}, "run_times": {"this_property": ["r²SCAN+rVV10 single point with electric field gradients (15 atoms, 100 k-points): 26 s on 4 vCPUs (Intel Xeon).", "r²SCAN+rVV10 single point (15 atoms, 100 k-points): 37 s on 4 vCPUs (Intel Xeon).", "Together these used 4.2 vCPU-minutes."]}}